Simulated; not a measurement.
{"step": "SiF4* → SiF3* + F*", "covered_by": "Si*, 18 in the cell, or 14.5 a nm²", "face": "tetragonal WSi₂(112)", "about": "Part of a network of reactions for the thermal atomic layer deposition of WSi2 on itself. The slab was cut from the crystal at rev-vdW-DF2's lattice (a = 3.226, c = 7.858 Å), and is 8.4 Å thick, with its lowest 57% of atoms held and Si outermost. In rev-vdW-DF2 it had the lowest surface energy of 19 endings of 9 low-index faces that aren't polar, each in its smallest cell, at chemical potentials midway between those of the film's equilibria with its two neighbouring solids. In rev-vdW-DF2's tests of this slab with Cl, CO and an adatom, a finer k-mesh than the energies' moved an energy of adsorption by up to 0.005 eV (0.3%), a wider cell (where the site was the same) by 0.04 eV (2.4%), and more held layers by 0.09 eV (5.5%), where the percentages are of those energies' mean size. Its outer atoms shift off their symmetric places, in patterns that lie within 0.02 eV a cell of one another. The film is taken to be this form of the crystal, though it may grow in another, or be amorphous.", "method": "Plane-wave PAW DFT in our DFT code. rev-vdW-DF2 made the structures and vibrations, from starts that learned potentials proposed, and r²SCAN+rVV10, optB88-vdW and RPBE are single points on those structures. optB88-vdW is close kin to rev-vdW-DF2, so their agreement shows little. RPBE has no dispersion, so it binds large fragments too weakly, to the slab and to each other. A star marks what is adsorbed. Energies are electronic, with no zero-point energy unless they say so. PET-MAD ran with D3 dispersion. The slab is W24Si60, with its lowest 48 atoms held, in a cell of 1.24 nm² by 27.5 Å, with a dipole correction. Its k-mesh is 2×2 shifted for structures and 3×3 for energies, which are extrapolated from a Gaussian smearing of 0.2 eV. Each energy had a search for lower electronic states. rev-vdW-DF2's also tested for a magnet, and the other methods have spin only where it found one. In a bond or a structure the slab's atoms are marked (s) and the layer's (l), and z is from the slab's highest atom under the layer alone. Atoms count as bonded within 1.22 times the sum of their covalent radii plus 0.1 Å, and hollows of different stacking aren't told apart. Wavenumbers are with the slab held still, so by the reduced mass the stretch of a bond to one of its atoms is too low, by up to about half where that atom is much the lighter. The layer is held still too, so the stretch of a heavy atom's bond to one of its light atoms can be several times too low. The layer serves as the surface. Its atoms stay near their places in the lowest arrangement found in which all touch the slab, and none of the slab's moves by over about 1.8 Å. Each energy is taken against that layer alone. Whatever the equation names is added to the whole layer. Whether such a layer would form, or last at a process's temperature, isn't tested here. Each reactant and product is at its lowest found, in a cell of its own with the whole layer. But SiF4* was sought by landing the free molecule, so a lower form may lie behind a barrier. A path may pass through such a form, and the values still count from the given one.", "the_layer_alone_in_rev-vdW-DF2": {"copies_by_their_bonds": {"Si to 1 Si": 7, "Si to 2 Si and 1 W": 6, "Si to 2 Si": 2, "Si to 1 Si and 1 W": 1, "Si to 3 Si and 1 W": 1, "Si to 3 Si": 1}, "contacts_of_bonding_length_between_copies": {"Si–Si": 27}, "it_rebuilds_the_face": "It moves atoms of the slab by up to about 1.4 Å."}, "search": "The learned potential PET-MAD began 36 scans and 80 guesses with the bonds half made, and refined the lowest. Another search began from a low pose of SiF4* that DFT had relaxed. DFT tried only the lowest few paths, and a lower one may exist. Moves between sites are taken to be faster than the step.", "known_errors": ["Against 15 barriers of small molecules on Ru, Rh, Ir and NiAl, derived from measurements (three are those of functionals that match molecular beams, one of them RPBE), the mean absolute error was 0.41 eV (46% of the mean size) in rev-vdW-DF2, 0.50 (55%) in r²SCAN+rVV10, 0.35 (39%) in optB88-vdW and 0.16 (18%) in RPBE. On average rev-vdW-DF2 put the 7 from the gas 0.56 eV (77%) too low, the 5 splittings on the surface 0.29 eV (31%) too low and the 3 recombinations 0.28 eV (22%) too high. In rev-vdW-DF2, 29 differences between them of over 0.2 eV (0.87 on average) were 58% off, and 86% had the right sign. So rev-vdW-DF2 missed our pass mark (0.2 eV and 25%, with differences under 50% off and 85% right in sign). RPBE met it. Trends between faces are barely tested. No measured case had a halogen, a precursor or a large ligand, or was on Mo or a silicide.", "That check is of clean faces. Among spectators only two values were checked, water's binding among O on Ru and CO's barrier to burning among O on Rh (with 0.44 of a layer, against the measured 0.5), and the mean absolute error was 0.18 eV (20% of the mean size) in rev-vdW-DF2, 0.33 (37%) in r²SCAN+rVV10, 0.18 (21%) in optB88-vdW and 0.27 (30%) in RPBE. These are too few for a pass.", "A lower arrangement may exist. A fragment that is no step's reactant has seldom had such a start.", "Of 161 random states and tops on covered faces, a search twice as long from another seed found one lower by over 0.1 eV for 29 (18%), by 1.12 eV at most, and only a higher one for 25. It found one for 1 of the 2 that had none.", "In 14 random cases with no spin in the narrower cells, VASP's r²SCAN+rVV10 gave the saddles' heights over their two ends within 0.008 eV of this program's on average (1.0% of their mean size), and 0.04 eV at worst."], "outcome": "The top is a saddle that was converged on DFT's forces, with a negative curvature along its mode. DFT relaxations from its two sides gave the structures before and after it. Those could stop at 0.05 eV/Å, so either may be a shelf and no true minimum. It's the highest point of a path of several stages, not all of which DFT followed.", "top_above_the_reactants_eV": {"covered": {"rev-vdW-DF2": 0.72, "r²SCAN+rVV10": 0.76, "optB88-vdW": 0.68, "RPBE": 1.03, "range": "0.35 eV, 44% of their mean size (0.08 eV without RPBE)"}, "clean": {"r²SCAN+rVV10": 0.96, "optB88-vdW": 0.9, "RPBE": 1.31}}, "top_above_the_free_molecule_eV": {"covered": {"rev-vdW-DF2": 0.46, "r²SCAN+rVV10": 0.46, "optB88-vdW": 0.34, "RPBE": 1.12, "range": "0.78 eV, 131% of their mean size (0.12 eV without RPBE)", "signs": "agree"}, "clean": {"r²SCAN+rVV10": 0.7, "optB88-vdW": 0.61, "RPBE": 1.39}}, "top_above_the_products_eV": {"covered": {"rev-vdW-DF2": 1.71, "r²SCAN+rVV10": 1.8, "optB88-vdW": 1.84, "RPBE": 1.86, "range": "0.15 eV, 8% of their mean size (0.13 eV without RPBE)"}, "clean": {"r²SCAN+rVV10": 2.08, "optB88-vdW": 1.95, "RPBE": 2.32}}, "reaction_energy_eV": {"covered": {"rev-vdW-DF2": -0.99, "r²SCAN+rVV10": -1.05, "optB88-vdW": -1.17, "RPBE": -0.84, "range": "0.33 eV, 33% of their mean size (0.18 eV without RPBE)", "signs": "agree"}, "clean": {"rev-vdW-DF2": -1.05, "r²SCAN+rVV10": -1.12, "optB88-vdW": -1.05, "RPBE": -1.0}}, "rise_of_the_top_from_the_clean_face_eV": {"r²SCAN+rVV10": -0.24, "optB88-vdW": -0.27, "RPBE": -0.27, "signs": "agree"}, "rates": {"about": "By transition-state theory, at kT/h over the highest in free energy of the top and the two sides, with no tunnelling, diffusion or count of equivalent paths. Where two fragments meet, a constant is per site, and is to be multiplied by both coverages. The adsorbate's atoms vibrate harmonically on a rigid slab, with imaginary modes and those under 50 cm⁻¹ raised to that, which understates the entropy of what is loosely bound. They leave out the layer's own vibrations and the entropy of its arrangements.", "°C": [200, 300, 400], "forward": {"rev-vdW-DF2_zero_point_change_to_the_top_eV": -0.04, "rev-vdW-DF2_prefactor_over_the_top_at_300_°C_per_s": "2.5e+11", "log10_rate_constant_per_s": {"rev-vdW-DF2": [4.2, 5.5, 6.4], "r²SCAN+rVV10": [3.8, 5.1, 6.1], "optB88-vdW": [4.6, 5.8, 6.7], "RPBE": [0.9, 2.8, 4.1], "range": [3.7, 3.0, 2.6], "range_without_RPBE": [0.8, 0.7, 0.6]}}, "backward": {"rev-vdW-DF2_zero_point_change_to_the_top_eV": -0.01, "rev-vdW-DF2_prefactor_over_the_top_at_300_°C_per_s": "1.3e+12", "log10_rate_constant_per_s": {"rev-vdW-DF2": [-5.9, -2.8, -0.6], "r²SCAN+rVV10": [-7.0, -3.6, -1.3], "optB88-vdW": [-7.4, -4.0, -1.6], "RPBE": [-7.6, -4.1, -1.7], "range": [1.7, 1.3, 1.1], "range_without_RPBE": [1.5, 1.2, 1.0]}}, "from_the_gas": {"about": "Of an ideal gas that is trapped at every collision, and then either leaves or takes this step, on 15 sites a nm².", "collisions_per_site_and_s_at_10_Pa": [7900.0, 7200.0, 6600.0], "log10_chance_per_collision": {"rev-vdW-DF2": [-8.4, -7.4, -6.7], "r²SCAN+rVV10": [-8.4, -7.4, -6.6], "optB88-vdW": [-7.1, -6.3, -5.7], "RPBE": [-15.4, -13.1, -11.5], "range": [8.3, 6.8, 5.8], "range_without_RPBE": [1.3, 1.1, 1.0]}}}, "in_rev-vdW-DF2": {"apart": {"SiF4*": "no bond to the slab", "F*": "F to 1 Si", "SiF3*": "Si to 1 Si"}, "along_the_path": {"before": {"eV_against_the_top_on_the_structures_mesh": -0.11, "parting_Si2–F4_Å": 1.69, "bonded": "Si to 1 Si"}, "top": {"eV_against_the_top_on_the_structures_mesh": 0.0, "parting_Si2–F4_Å": 1.84, "bonded": "Si to 1 Si; F to 1 Si"}, "after": {"eV_against_the_top_on_the_structures_mesh": -0.87, "parting_Si2–F4_Å": 3.31, "bonded": "Si to 1 Si; F to 1 Si"}}, "at_the_top": {"bonds_to_the_slab_Å": {"Si2–Si(l)": [2.39], "F4–Si(l)": [2.2]}, "own_bonds_Å": {"F1–Si2": 1.61, "Si2–F3": 1.66, "Si2–F4": 1.84, "Si2–F5": 1.61}, "bader_charge_e": -0.6, "bader_charges_e": {"F1": -0.85, "Si2": 2.8, "F3": -0.85, "F4": -0.85, "F5": -0.84}, "work_function_eV": {"the_layer_alone": 4.77, "with_it": 5.77}, "wavenumbers_cm-1": "62i 28 56 99 106 139 168 301 326 346 411 442 713 779 896", "structure_Å": "F1 0.00 0.00 4.62; Si2 1.36 -0.69 4.10; F3 1.01 -2.21 4.67; F4 1.77 0.90 3.25; F5 2.66 -0.46 5.01; Si(l) 1.63 -1.78 1.99; Si(l) 1.82 1.23 1.08"}}, "notes": ["SiF4* is taken as it lands from the gas, with no full bond from its Si to the slab. A form with one may be much lower, and may be the one in which it lands on another face."], "doubts": ["Some of these results are doubtful; see the notes after them."], "notes_on_the_results": {"doubts": ["In rev-vdW-DF2 3 of 5 starts of SiF4* didn't stay as they were. The lowest of those moved an atom of the surface by 1.7 Å, 0.13 eV above the given state.", "F* moves an atom of the slab or the layer by 1.47 Å, so it doesn't simply lie on the face as that was cut.", "In rev-vdW-DF2 2 of 4 starts of SiF3* didn't stay as they were. The lowest of those moved an atom of the surface by 1.8 Å, 0.23 eV above the given state."]}, "run_times": ["a search for a fragment's layers with the learned potential PET-MAD (113 atoms): 3,032 s on 16 vCPUs (AMD EPYC).", "anneals by molecular dynamics, and relaxations with a learned potential, and not DFT (102 atoms): 103 s on one shared H100.", "relaxations with a learned potential, and not DFT (102 atoms): 2 s on one shared H100.", "rev-vdW-DF2 relaxation of a slab in our DFT code, 5 runs (102 atoms): 54 to 123 s each on 16 vCPUs (AMD EPYC).", "rev-vdW-DF2 single point on a slab in our DFT code, with a search for lower electronic states, 4 runs (102 to 107 atoms): 28 to 315 s each on 16 vCPUs (AMD EPYC).", "a search for a fragment's poses with the learned potential PET-MAD (107 atoms): 1,229 s on 16 vCPUs (Intel Xeon).", "a search for a step's saddles with the learned potential PET-MAD, 2 runs (107 atoms): 3,609 to 5,275 s each on 16 vCPUs (AMD EPYC).", "rev-vdW-DF2 search for a saddle and its ends in our DFT code, with the learned potential PET-MAD choosing the steps, 2 runs (107 atoms): 566 to 5,741 s each on 16 vCPUs (AMD EPYC, Intel Xeon).", "r²SCAN+rVV10 single point on a slab in our DFT code, with a search for lower electronic states, 2 runs (102 to 107 atoms): 154 to 508 s each on 16 vCPUs (AMD EPYC, Intel Xeon).", "optB88-vdW single point on a slab in our DFT code, with a search for lower electronic states, 2 runs (102 to 107 atoms): 34 to 45 s each on 16 vCPUs (AMD EPYC).", "RPBE single point on a slab in our DFT code, with a search for lower electronic states, 2 runs (102 to 107 atoms): 36 to 51 s each on 16 vCPUs (AMD EPYC).", "rev-vdW-DF2 force constants of an adsorbate by finite differences in our DFT code (107 atoms): 671 s on 16 vCPUs (Intel Xeon)."]}